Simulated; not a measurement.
{"material": "amorphous Hf₀.₉Al₀.₁O₁.₁₉N₀.₅₁ on 4H-SiC", "family": "amorphous insulators on GaN and silicon carbide", "design": {"channel": "4H-SiC", "host": "Hf", "guest": "Al", "share": 0.1, "nitrogen": 0.3}, "what": "one periodic stack of amorphous Hf₀.₉Al₀.₁O₁.₁₉N₀.₅₁ and 4H-SiC(0001), with two interfaces", "formula": "Al4Hf33C120H24N22O51Si120", "method": "Quenched from the melt with the learned potential PET-MAD, and partly relaxed in r²SCAN with the channel's inner planes held. The barriers use this stack's line-up, HSE06 edges for the channel, and dielectric-dependent PBE0 edges for the vibrating glass. The channel is two mirrored halves, whose backs are capped with hydrogen and face each other across a gap.", "check_against_measurements": {"summary": "Barriers for holes were compared with 18 photoemission values from three groups, mostly of simple oxides on GaN. A change of insulator within one group's values was 0.63 eV off, against 1.03 eV for predicting no change, but among the metal oxides alone it was hardly better than predicting no change. Barriers for electrons failed the same check (1.6 eV off, no better than no change), and oxynitrides, the interface's own dipole and the other properties are unchecked.", "properties": {"barrier for holes": {"bar": "missed, with an error in a change of 0.63 eV, where 0.5 was allowed and predicting no change gives 1.03", "least_change_taken_as_resolved": "0.65 eV"}}, "failed": {"barrier for electrons": "an error in a change of 1.63 eV, against a bar of 0.50 and 1.60 for predicting no change"}}, "known_limit": "Against 12 measured cases on GaN and SiC, ten of this method's conduction edges were within about 0.8 eV, as often high as low. MgO's was about 3 eV too low, and that of an oxide of Al and Ti 1.5 eV too high. So a change in the barrier for electrons between insulators was no better than predicting none.", "caveats": ["By our own rule, a cell is partly crystallised if its cations' strongest Bragg peak is over half a perfect crystal's. Glassy ones have 0.15 to 0.4 of it, and some lie between.", "The hybrid's gaps of these glasses can miss those of real films by about 2 eV either way. Silica's is 9.9 eV against a measured 8.9 (Afanas'ev and Stesmans, 2000), and MgO's barriers on GaN are 2.3 eV for holes and 0.1 for electrons, against a measured 1.2 and 2.8 (Supardan and colleagues, 2019)."], "against_photoemission": "This very pair wasn't compared. In the check's HfO₂ on 4H-SiC, the insulator's conduction edge over the channel's valence edge is 0.23 eV above one group's measured value, and the barrier for holes is 0.57 eV above one group's measured value. Nitrogen moves the valence edge, and this design may miss by another amount.", "quench_ps": 13.8, "partly_crystallised": false, "strongest_bragg_peak_of_the_cations": 0.41, "barriers_ev": {"electrons": 0.366, "holes": 0.877}, "r2scan_gap_at_one_k_point_ev": 2.651, "largest_force_left_ev_angstrom": 0.015, "structure_from_learned_potential": {"lattice_angstrom": [[9.228, 5.328, 0.0], [-9.228, 5.328, 0.0], [0.0, 0.0, 43.731]], "sites_fractional": [["Si", 0.9968, 0.4963, 0.6258], ["Si", 0.1622, 0.8262, 0.6282], ["Si", 0.9956, 0.9946, 0.6266], ["Si", 0.1639, 0.3316, 0.6284], ["Si", 0.3315, 0.6682, 0.625], ["Si", 0.3298, 0.1609, 0.6272], ["Si", 0.4975, 0.4989, 0.6261], ["Si", 0.6614, 0.8293, 0.626], ["Si", 0.4974, 0.0003, 0.6262], ["Si", 0.6613, 0.3304, 0.6261], ["Si", 0.8296, 0.666, 0.6257], ["Si", 0.8316, 0.1629, 0.6271], ["C", 0.1631, 0.6636, 0.6117], ["C", 0.3291, 0.9952, 0.6126], ["C", 0.1633, 0.1634, 0.6139], ["C", 0.3304, 0.498, 0.6127], ["C", 0.4985, 0.8348, 0.6118], ["C", 0.4951, 0.3303, 0.6125], ["C", 0.6631, 0.6638, 0.6116], ["C", 0.8314, 0.9973, 0.6123], ["C", 0.6663, 0.1663, 0.6127], ["C", 0.8289, 0.4979, 0.6127], ["C", 0.9979, 0.831, 0.6126], ["C", 0.9973, 0.3291, 0.6128], ["Si", 0.1661, 0.6665, 0.5689], ["Si", 0.3323, 0.9988, 0.5693], ["Si", 0.1659, 0.166, 0.5696], ["Si", 0.3326, 0.4993, 0.5692], ["Si", 0.4997, 0.8339, 0.5688], ["Si", 0.4989, 0.3327, 0.5691], ["Si", 0.666, 0.6662, 0.5687], ["Si", 0.8334, 0.9998, 0.5691], ["Si", 0.6669, 0.1667, 0.5691], ["Si", 0.8324, 0.4997, 0.5691], ["Si", 0.9998, 0.8332, 0.5691], ["Si", 0.9997, 0.3323, 0.5693], ["C", 0.1667, 0.5, 0.5548], ["C", 0.3333, 0.8333, 0.5548], ["C", 0.1667, 1.0, 0.5548], ["C", 0.3333, 0.3333, 0.5548], ["C", 0.5, 0.6667, 0.5548], ["C", 0.5, 0.1667, 0.5548], ["C", 0.6667, 0.5, 0.5548], ["C", 0.8333, 0.8333, 0.5548], ["C", 0.6667, 1.0, 0.5548], ["C", 0.8333, 0.3333, 0.5548], ["C", 0.0, 0.6667, 0.5548], ["C", 0.0, 0.1667, 0.5548], ["Si", 0.1667, 0.5, 0.5115], ["Si", 0.3333, 0.8333, 0.5115], ["Si", 0.1667, 1.0, 0.5115], ["Si", 0.3333, 0.3333, 0.5115], ["Si", 0.5, 0.6667, 0.5115], ["Si", 0.5, 0.1667, 0.5115], ["Si", 0.6667, 0.5, 0.5115], ["Si", 0.8333, 0.8333, 0.5115], ["Si", 0.6667, 1.0, 0.5115], ["Si", 0.8333, 0.3333, 0.5115], ["Si", 0.0, 0.6667, 0.5115], ["Si", 0.0, 0.1667, 0.5115], ["C", 0.1667, 0.6667, 0.4971], ["C", 0.3333, 0.0, 0.4971], ["C", 0.1667, 0.1667, 0.4971], ["C", 0.3333, 0.5, 0.4971], ["C", 0.5, 0.8333, 0.4971], ["C", 0.5, 0.3333, 0.4971], ["C", 0.6667, 0.6667, 0.4971], ["C", 0.8333, 0.0, 0.4971], ["C", 0.6667, 0.1667, 0.4971], ["C", 0.8333, 0.5, 0.4971], ["C", 0.0, 0.8333, 0.4971], ["C", 0.0, 0.3333, 0.4971], ["Si", 0.1667, 0.6667, 0.4539], ["Si", 0.3333, 0.0, 0.4539], ["Si", 0.1667, 0.1667, 0.4539], ["Si", 0.3333, 0.5, 0.4539], ["Si", 0.5, 0.8333, 0.4539], ["Si", 0.5, 0.3333, 0.4539], ["Si", 0.6667, 0.6667, 0.4539], ["Si", 0.8333, 0.0, 0.4539], ["Si", 0.6667, 0.1667, 0.4539], ["Si", 0.8333, 0.5, 0.4539], ["Si", 0.0, 0.8333, 0.4539], ["Si", 0.0, 0.3333, 0.4539], ["C", 1.0, 0.5, 0.4397], ["C", 0.1667, 0.8333, 0.4397], ["C", 0.0, 0.0, 0.4397], ["C", 0.1667, 0.3333, 0.4397], ["C", 0.3333, 0.6667, 0.4397], ["C", 0.3333, 0.1667, 0.4397], ["C", 0.5, 0.5, 0.4397], ["C", 0.6667, 0.8333, 0.4397], ["C", 0.5, 1.0, 0.4397], ["C", 0.6667, 0.3333, 0.4397], ["C", 0.8333, 0.6667, 0.4397], ["C", 0.8333, 0.1667, 0.4397], ["Si", 1.0, 0.5, 0.3964], ["Si", 0.1667, 0.8333, 0.3964], ["Si", 0.0, 0.0, 0.3964], ["Si", 0.1667, 0.3333, 0.3964], ["Si", 0.3333, 0.6667, 0.3964], ["Si", 0.3333, 0.1667, 0.3964], ["Si", 0.5, 0.5, 0.3964], ["Si", 0.6667, 0.8333, 0.3964], ["Si", 0.5, 1.0, 0.3964], ["Si", 0.6667, 0.3333, 0.3964], ["Si", 0.8333, 0.6667, 0.3964], ["Si", 0.8333, 0.1667, 0.3964], ["C", 0.1667, 0.6667, 0.3819], ["C", 0.3333, 0.0, 0.3819], ["C", 0.1667, 0.1667, 0.3819], ["C", 0.3333, 0.5, 0.3819], ["C", 0.5, 0.8333, 0.3819], ["C", 0.5, 0.3333, 0.3819], ["C", 0.6667, 0.6667, 0.3819], ["C", 0.8333, 0.0, 0.3819], ["C", 0.6667, 0.1667, 0.3819], ["C", 0.8333, 0.5, 0.3819], ["C", 0.0, 0.8333, 0.3819], ["C", 0.0, 0.3333, 0.3819], ["H", 0.1667, 0.6667, 0.3575], ["H", 0.3333, 0.0, 0.3575], ["H", 0.1667, 0.1667, 0.3575], ["H", 0.3333, 0.5, 0.3575], ["H", 0.5, 0.8333, 0.3575], ["H", 0.5, 0.3333, 0.3575], ["H", 0.6667, 0.6667, 0.3575], ["H", 0.8333, 0.0, 0.3575], ["H", 0.6667, 0.1667, 0.3575], ["H", 0.8333, 0.5, 0.3575], ["H", 0.0, 0.8333, 0.3575], ["H", 0.0, 0.3333, 0.3575], ["Si", 0.9998, 0.5045, 0.9999], ["Si", 0.1678, 0.8374, 0.9985], ["Si", 0.9986, 0.0009, 0.9991], ["Si", 0.17, 0.3409, 0.0], ["Si", 0.3329, 0.6719, 0.0012], ["Si", 0.3355, 0.1721, 0.0004], ["Si", 0.5032, 0.5086, 0.999], ["Si", 0.6666, 0.8371, 0.9996], ["Si", 0.5023, 0.006, 0.9998], ["Si", 0.6683, 0.3393, 0.0006], ["Si", 0.8353, 0.6715, 0.9987], ["Si", 0.8351, 0.1709, 0.0002], ["C", 0.1665, 0.6713, 0.0146], ["C", 0.3342, 0.0044, 0.0138], ["C", 0.167, 0.1703, 0.0134], ["C", 0.3355, 0.5056, 0.0145], ["C", 0.5006, 0.8381, 0.014], ["C", 0.501, 0.3387, 0.0138], ["C", 0.6694, 0.6719, 0.0139], ["C", 0.8341, 0.0037, 0.0141], ["C", 0.6687, 0.1718, 0.0141], ["C", 0.8335, 0.5042, 0.0141], ["C", 0.0019, 0.8369, 0.0138], ["C", 0.0013, 0.3373, 0.0138], ["Si", 0.1664, 0.6676, 0.0576], ["Si", 0.3331, 0.0004, 0.0573], ["Si", 0.1665, 0.167, 0.0573], ["Si", 0.3338, 0.5009, 0.0576], ["Si", 0.5001, 0.8342, 0.0575], ["Si", 0.5001, 0.3343, 0.0574], ["Si", 0.6673, 0.6676, 0.0572], ["Si", 0.8336, 0.0004, 0.0574], ["Si", 0.6671, 0.1675, 0.0576], ["Si", 0.8334, 0.501, 0.0574], ["Si", 0.0003, 0.8338, 0.0571], ["Si", 0.0003, 0.334, 0.0574], ["C", 0.1667, 0.5, 0.0718], ["C", 0.3333, 0.8333, 0.0718], ["C", 0.1667, 1.0, 0.0718], ["C", 0.3333, 0.3333, 0.0718], ["C", 0.5, 0.6667, 0.0718], ["C", 0.5, 0.1667, 0.0718], ["C", 0.6667, 0.5, 0.0718], ["C", 0.8333, 0.8333, 0.0718], ["C", 0.6667, 1.0, 0.0718], ["C", 0.8333, 0.3333, 0.0718], ["C", 0.0, 0.6667, 0.0718], ["C", 0.0, 0.1667, 0.0718], ["Si", 0.1667, 0.5, 0.1152], ["Si", 0.3333, 0.8333, 0.1152], ["Si", 0.1667, 1.0, 0.1152], ["Si", 0.3333, 0.3333, 0.1152], ["Si", 0.5, 0.6667, 0.1152], ["Si", 0.5, 0.1667, 0.1152], ["Si", 0.6667, 0.5, 0.1152], ["Si", 0.8333, 0.8333, 0.1152], ["Si", 0.6667, 1.0, 0.1152], ["Si", 0.8333, 0.3333, 0.1152], ["Si", 0.0, 0.6667, 0.1152], ["Si", 0.0, 0.1667, 0.1152], ["C", 0.1667, 0.6667, 0.1296], ["C", 0.3333, 0.0, 0.1296], ["C", 0.1667, 0.1667, 0.1296], ["C", 0.3333, 0.5, 0.1296], ["C", 0.5, 0.8333, 0.1296], ["C", 0.5, 0.3333, 0.1296], ["C", 0.6667, 0.6667, 0.1296], ["C", 0.8333, 0.0, 0.1296], ["C", 0.6667, 0.1667, 0.1296], ["C", 0.8333, 0.5, 0.1296], ["C", 0.0, 0.8333, 0.1296], ["C", 0.0, 0.3333, 0.1296], ["Si", 0.1667, 0.6667, 0.1727], ["Si", 0.3333, 0.0, 0.1727], ["Si", 0.1667, 0.1667, 0.1727], ["Si", 0.3333, 0.5, 0.1727], ["Si", 0.5, 0.8333, 0.1727], ["Si", 0.5, 0.3333, 0.1727], ["Si", 0.6667, 0.6667, 0.1727], ["Si", 0.8333, 0.0, 0.1727], ["Si", 0.6667, 0.1667, 0.1727], ["Si", 0.8333, 0.5, 0.1727], ["Si", 0.0, 0.8333, 0.1727], ["Si", 0.0, 0.3333, 0.1727], ["C", 1.0, 0.5, 0.187], ["C", 0.1667, 0.8333, 0.187], ["C", 0.0, 0.0, 0.187], ["C", 0.1667, 0.3333, 0.187], ["C", 0.3333, 0.6667, 0.187], ["C", 0.3333, 0.1667, 0.187], ["C", 0.5, 0.5, 0.187], ["C", 0.6667, 0.8333, 0.187], ["C", 0.5, 1.0, 0.187], ["C", 0.6667, 0.3333, 0.187], ["C", 0.8333, 0.6667, 0.187], ["C", 0.8333, 0.1667, 0.187], ["Si", 1.0, 0.5, 0.2303], ["Si", 0.1667, 0.8333, 0.2303], ["Si", 0.0, 0.0, 0.2303], ["Si", 0.1667, 0.3333, 0.2303], ["Si", 0.3333, 0.6667, 0.2303], ["Si", 0.3333, 0.1667, 0.2303], ["Si", 0.5, 0.5, 0.2303], ["Si", 0.6667, 0.8333, 0.2303], ["Si", 0.5, 1.0, 0.2303], ["Si", 0.6667, 0.3333, 0.2303], ["Si", 0.8333, 0.6667, 0.2303], ["Si", 0.8333, 0.1667, 0.2303], ["C", 0.1667, 0.6667, 0.2447], ["C", 0.3333, 0.0, 0.2447], ["C", 0.1667, 0.1667, 0.2447], ["C", 0.3333, 0.5, 0.2447], ["C", 0.5, 0.8333, 0.2447], ["C", 0.5, 0.3333, 0.2447], ["C", 0.6667, 0.6667, 0.2447], ["C", 0.8333, 0.0, 0.2447], ["C", 0.6667, 0.1667, 0.2447], ["C", 0.8333, 0.5, 0.2447], ["C", 0.0, 0.8333, 0.2447], ["C", 0.0, 0.3333, 0.2447], ["H", 0.1667, 0.6667, 0.2692], ["H", 0.3333, 0.0, 0.2692], ["H", 0.1667, 0.1667, 0.2692], ["H", 0.3333, 0.5, 0.2692], ["H", 0.5, 0.8333, 0.2692], ["H", 0.5, 0.3333, 0.2692], ["H", 0.6667, 0.6667, 0.2692], ["H", 0.8333, 0.0, 0.2692], ["H", 0.6667, 0.1667, 0.2692], ["H", 0.8333, 0.5, 0.2692], ["H", 0.0, 0.8333, 0.2692], ["H", 0.0, 0.3333, 0.2692], ["O", 0.5113, 0.0213, 0.6643], ["Hf", 0.0283, 0.0515, 0.8707], ["O", 0.1898, 0.5724, 0.7157], ["Hf", 0.3296, 0.5206, 0.6877], ["O", 0.7381, 0.6894, 0.7173], ["Hf", 0.167, 0.9721, 0.6977], ["N", 0.8434, 0.389, 0.8979], ["O", 0.867, 0.4591, 0.7764], ["N", 0.3343, 0.3504, 0.9125], ["O", 0.6079, 0.4767, 0.8915], ["O", 0.9421, 0.2453, 0.7325], ["O", 0.8168, 0.9591, 0.7136], ["Hf", 0.6595, 0.7837, 0.7508], ["O", 0.3704, 0.5059, 0.8294], ["N", 0.1479, 0.8124, 0.667], ["N", 0.5335, 0.192, 0.9091], ["Hf", 0.7131, 0.4016, 0.8642], ["Hf", 0.0082, 0.1737, 0.695], ["N", 0.8324, 0.8583, 0.9012], ["N", 0.1309, 0.1271, 0.7232], ["O", 0.3189, 0.6685, 0.9631], ["Hf", 0.0075, 0.1169, 0.7652], ["N", 0.3574, 0.0503, 0.7185], ["O", 0.0297, 0.7302, 0.7908], ["O", 0.1601, 0.518, 0.7882], ["Hf", 0.5436, 0.535, 0.8025], ["O", 0.9999, 0.1586, 0.9077], ["O", 0.5172, 0.3559, 0.7792], ["Hf", 0.2024, 0.8745, 0.8695], ["O", 0.6934, 0.0519, 0.9069], ["O", 0.4685, 0.6274, 0.8911], ["N", 0.0572, 0.7973, 0.7291], ["O", 0.6405, 0.3252, 0.6642], ["O", 0.0364, 0.4165, 0.8438], ["Hf", 0.3034, 0.6266, 0.7568], ["O", 0.0553, 0.7088, 0.9036], ["O", 0.3388, 0.1754, 0.9611], ["O", 0.183, 0.3489, 0.9622], ["Hf", 0.6644, 0.4918, 0.6939], ["N", 0.3331, 0.0625, 0.7785], ["Al", 0.8103, 0.8238, 0.6851], ["Hf", 0.8122, 0.99, 0.9337], ["O", 0.8192, 0.6717, 0.6641], ["O", 0.6668, 0.8472, 0.9623], ["N", 0.859, 0.5709, 0.8396], ["O", 0.9898, 0.4933, 0.6626], ["Hf", 0.8765, 0.6385, 0.7526], ["O", 0.3759, 0.0345, 0.8455], ["Hf", 0.1596, 0.1792, 0.9345], ["Hf", 0.7303, 0.2401, 0.9295], ["Hf", 0.0087, 0.551, 0.8139], ["O", 0.5298, 0.8629, 0.7289], ["O", 0.4902, 0.6774, 0.7806], ["Hf", 0.883, 0.7811, 0.8181], ["O", 0.8587, 0.9649, 0.8381], ["O", 0.3637, 0.8928, 0.8989], ["N", 0.1726, 0.8336, 0.9583], ["Al", 0.156, 0.8896, 0.7695], ["O", 0.2899, 0.8056, 0.7627], ["N", 0.2117, 0.2758, 0.7774], ["N", 0.9929, 0.9978, 0.9593], ["N", 0.1644, 0.332, 0.6681], ["Hf", 0.3528, 0.0123, 0.9333], ["O", 0.0052, 0.5131, 0.9628], ["O", 0.5042, 0.02, 0.9624], ["O", 0.4994, 0.5044, 0.6646], ["O", 0.636, 0.1543, 0.7159], ["Hf", 0.0443, 0.528, 0.8822], ["O", 0.8304, 0.17, 0.9619], ["Hf", 0.4953, 0.1881, 0.8111], ["O", 0.1575, 0.6929, 0.8476], ["O", 0.9856, 0.9827, 0.6665], ["Hf", 0.7972, 0.3026, 0.7442], ["Hf", 0.6525, 0.7878, 0.8709], ["O", 0.4276, 0.5653, 0.7278], ["Hf", 0.9794, 0.8194, 0.9302], ["N", 0.1651, 0.0106, 0.9054], ["Al", 0.1546, 0.6566, 0.9446], ["Hf", 0.5478, 0.0454, 0.8727], ["Hf", 0.7402, 0.0598, 0.8163], ["Hf", 0.1585, 0.3469, 0.8171], ["O", 0.9455, 0.2088, 0.8005], ["N", 0.7402, 0.6764, 0.779], ["N", 0.5921, 0.9125, 0.8473], ["Hf", 0.6481, 0.9785, 0.6909], ["O", 0.3385, 0.6749, 0.6623], ["O", 0.0559, 0.8993, 0.8462], ["N", 0.8336, 0.4852, 0.7175], ["O", 0.7554, 0.9636, 0.7758], ["O", 0.5176, 0.3619, 0.8374], ["O", 0.8295, 0.148, 0.6656], ["Al", 0.4912, 0.1703, 0.6888], ["Hf", 0.3644, 0.5422, 0.9321], ["O", 0.3337, 0.1466, 0.6646], ["O", 0.6676, 0.3427, 0.9623], ["Hf", 0.4614, 0.9996, 0.7496], ["O", 0.5002, 0.3284, 0.714], ["N", 0.6708, 0.2057, 0.8391], ["Hf", 0.5276, 0.3744, 0.931], ["N", 0.663, 0.8311, 0.6647], ["N", 0.1905, 0.2401, 0.8528], ["O", 0.8455, 0.6792, 0.9614], ["O", 0.0158, 0.9454, 0.7815], ["Hf", 0.3399, 0.2257, 0.7499], ["O", 0.6319, 0.1463, 0.7782], ["Hf", 0.3939, 0.4075, 0.8675], ["O", 0.6706, 0.6742, 0.8371], ["O", 0.1858, 0.5559, 0.9144], ["N", 0.5046, 0.5155, 0.9601], ["Hf", 0.0587, 0.6354, 0.696]]}, "structure_after_r2scan": {"lattice_angstrom": [[9.228, 5.328, 0.0], [-9.228, 5.328, 0.0], [0.0, 0.0, 43.731]], "sites_fractional": [["Si", 0.9962, 0.4945, 0.6259], ["Si", 0.1623, 0.825, 0.6282], ["Si", 0.9953, 0.9927, 0.6267], ["Si", 0.162, 0.3283, 0.6282], ["Si", 0.3309, 0.6655, 0.6259], ["Si", 0.3306, 0.1596, 0.6273], ["Si", 0.4976, 0.4967, 0.6264], ["Si", 0.6611, 0.827, 0.6261], ["Si", 0.4969, 0.998, 0.6261], ["Si", 0.6619, 0.3282, 0.626], ["Si", 0.8297, 0.6641, 0.6255], ["Si", 0.8307, 0.1603, 0.6275], ["C", 0.1631, 0.6618, 0.6119], ["C", 0.3293, 0.9942, 0.6126], ["C", 0.1634, 0.1614, 0.6139], ["C", 0.3302, 0.4958, 0.6129], ["C", 0.4974, 0.8322, 0.612], ["C", 0.4956, 0.3288, 0.6125], ["C", 0.6629, 0.6618, 0.6115], ["C", 0.8312, 0.9956, 0.6124], ["C", 0.666, 0.164, 0.6126], ["C", 0.829, 0.4963, 0.6126], ["C", 0.9977, 0.8295, 0.6125], ["C", 0.9961, 0.3273, 0.6128], ["Si", 0.1663, 0.6662, 0.5691], ["Si", 0.3323, 0.9984, 0.5694], ["Si", 0.166, 0.1656, 0.5697], ["Si", 0.3325, 0.4989, 0.5694], ["Si", 0.4994, 0.8334, 0.569], ["Si", 0.4989, 0.3325, 0.5692], ["Si", 0.6658, 0.6657, 0.5688], ["Si", 0.8333, 0.9995, 0.5692], ["Si", 0.667, 0.1663, 0.5692], ["Si", 0.8323, 0.4994, 0.5691], ["Si", 0.9998, 0.8329, 0.5692], ["Si", 0.9994, 0.3319, 0.5694], ["C", 0.1667, 0.5, 0.5548], ["C", 0.3333, 0.8333, 0.5548], ["C", 0.1667, 1.0, 0.5548], ["C", 0.3333, 0.3333, 0.5548], ["C", 0.5, 0.6667, 0.5548], ["C", 0.5, 0.1667, 0.5548], ["C", 0.6667, 0.5, 0.5548], ["C", 0.8333, 0.8333, 0.5548], ["C", 0.6667, 1.0, 0.5548], ["C", 0.8333, 0.3333, 0.5548], ["C", 0.0, 0.6667, 0.5548], ["C", 0.0, 0.1667, 0.5548], ["Si", 0.1667, 0.5, 0.5115], ["Si", 0.3333, 0.8333, 0.5115], ["Si", 0.1667, 1.0, 0.5115], ["Si", 0.3333, 0.3333, 0.5115], ["Si", 0.5, 0.6667, 0.5115], ["Si", 0.5, 0.1667, 0.5115], ["Si", 0.6667, 0.5, 0.5115], ["Si", 0.8333, 0.8333, 0.5115], ["Si", 0.6667, 1.0, 0.5115], ["Si", 0.8333, 0.3333, 0.5115], ["Si", 0.0, 0.6667, 0.5115], ["Si", 0.0, 0.1667, 0.5115], ["C", 0.1667, 0.6667, 0.4971], ["C", 0.3333, 0.0, 0.4971], ["C", 0.1667, 0.1667, 0.4971], ["C", 0.3333, 0.5, 0.4971], ["C", 0.5, 0.8333, 0.4971], ["C", 0.5, 0.3333, 0.4971], ["C", 0.6667, 0.6667, 0.4971], ["C", 0.8333, 0.0, 0.4971], ["C", 0.6667, 0.1667, 0.4971], ["C", 0.8333, 0.5, 0.4971], ["C", 0.0, 0.8333, 0.4971], ["C", 0.0, 0.3333, 0.4971], ["Si", 0.1667, 0.6667, 0.4539], ["Si", 0.3333, 0.0, 0.4539], ["Si", 0.1667, 0.1667, 0.4539], ["Si", 0.3333, 0.5, 0.4539], ["Si", 0.5, 0.8333, 0.4539], ["Si", 0.5, 0.3333, 0.4539], ["Si", 0.6667, 0.6667, 0.4539], ["Si", 0.8333, 0.0, 0.4539], ["Si", 0.6667, 0.1667, 0.4539], ["Si", 0.8333, 0.5, 0.4539], ["Si", 0.0, 0.8333, 0.4539], ["Si", 0.0, 0.3333, 0.4539], ["C", 1.0, 0.5, 0.4397], ["C", 0.1667, 0.8333, 0.4397], ["C", 0.0, 0.0, 0.4397], ["C", 0.1667, 0.3333, 0.4397], ["C", 0.3333, 0.6667, 0.4397], ["C", 0.3333, 0.1667, 0.4397], ["C", 0.5, 0.5, 0.4397], ["C", 0.6667, 0.8333, 0.4397], ["C", 0.5, 1.0, 0.4397], ["C", 0.6667, 0.3333, 0.4397], ["C", 0.8333, 0.6667, 0.4397], ["C", 0.8333, 0.1667, 0.4397], ["Si", 1.0, 0.5, 0.3964], ["Si", 0.1667, 0.8333, 0.3964], ["Si", 0.0, 0.0, 0.3964], ["Si", 0.1667, 0.3333, 0.3964], ["Si", 0.3333, 0.6667, 0.3964], ["Si", 0.3333, 0.1667, 0.3964], ["Si", 0.5, 0.5, 0.3964], ["Si", 0.6667, 0.8333, 0.3964], ["Si", 0.5, 1.0, 0.3964], ["Si", 0.6667, 0.3333, 0.3964], ["Si", 0.8333, 0.6667, 0.3964], ["Si", 0.8333, 0.1667, 0.3964], ["C", 0.1667, 0.6667, 0.3819], ["C", 0.3333, 0.0, 0.3819], ["C", 0.1667, 0.1667, 0.3819], ["C", 0.3333, 0.5, 0.3819], ["C", 0.5, 0.8333, 0.3819], ["C", 0.5, 0.3333, 0.3819], ["C", 0.6667, 0.6667, 0.3819], ["C", 0.8333, 0.0, 0.3819], ["C", 0.6667, 0.1667, 0.3819], ["C", 0.8333, 0.5, 0.3819], ["C", 0.0, 0.8333, 0.3819], ["C", 0.0, 0.3333, 0.3819], ["H", 0.1667, 0.6667, 0.3575], ["H", 0.3333, 0.0, 0.3575], ["H", 0.1667, 0.1667, 0.3575], ["H", 0.3333, 0.5, 0.3575], ["H", 0.5, 0.8333, 0.3575], ["H", 0.5, 0.3333, 0.3575], ["H", 0.6667, 0.6667, 0.3575], ["H", 0.8333, 0.0, 0.3575], ["H", 0.6667, 0.1667, 0.3575], ["H", 0.8333, 0.5, 0.3575], ["H", 0.0, 0.8333, 0.3575], ["H", 0.0, 0.3333, 0.3575], ["Si", 0.0014, 0.5034, 0.0001], ["Si", 0.1696, 0.836, 0.9988], ["Si", 0.0004, 0.0002, 0.9991], ["Si", 0.1717, 0.3403, 0.0001], ["Si", 0.334, 0.6704, 0.0014], ["Si", 0.3375, 0.1714, 0.0005], ["Si", 0.5051, 0.5079, 0.9992], ["Si", 0.6679, 0.8363, 0.9998], ["Si", 0.5037, 0.0049, 0.0002], ["Si", 0.6703, 0.3384, 0.0009], ["Si", 0.8369, 0.6707, 0.9991], ["Si", 0.8364, 0.1697, 0.0005], ["C", 0.1678, 0.67, 0.0149], ["C", 0.3356, 0.0037, 0.014], ["C", 0.1689, 0.1698, 0.0134], ["C", 0.3369, 0.5049, 0.0147], ["C", 0.5017, 0.8369, 0.0142], ["C", 0.5027, 0.3378, 0.014], ["C", 0.6711, 0.6715, 0.0141], ["C", 0.8354, 0.0028, 0.0142], ["C", 0.6702, 0.1709, 0.0144], ["C", 0.8353, 0.5036, 0.0143], ["C", 0.0034, 0.8362, 0.0139], ["C", 0.0027, 0.3365, 0.0139], ["Si", 0.1665, 0.6673, 0.0576], ["Si", 0.3332, 0.0002, 0.0573], ["Si", 0.1668, 0.1668, 0.0572], ["Si", 0.334, 0.5008, 0.0576], ["Si", 0.5002, 0.8338, 0.0575], ["Si", 0.5003, 0.3342, 0.0574], ["Si", 0.6676, 0.6675, 0.0572], ["Si", 0.8338, 0.0002, 0.0574], ["Si", 0.6673, 0.1673, 0.0576], ["Si", 0.8337, 0.5009, 0.0574], ["Si", 0.0006, 0.8337, 0.0571], ["Si", 0.0005, 0.3338, 0.0574], ["C", 0.1667, 0.5, 0.0718], ["C", 0.3333, 0.8333, 0.0718], ["C", 0.1667, 1.0, 0.0718], ["C", 0.3333, 0.3333, 0.0718], ["C", 0.5, 0.6667, 0.0718], ["C", 0.5, 0.1667, 0.0718], ["C", 0.6667, 0.5, 0.0718], ["C", 0.8333, 0.8333, 0.0718], ["C", 0.6667, 1.0, 0.0718], ["C", 0.8333, 0.3333, 0.0718], ["C", 0.0, 0.6667, 0.0718], ["C", 0.0, 0.1667, 0.0718], ["Si", 0.1667, 0.5, 0.1152], ["Si", 0.3333, 0.8333, 0.1152], ["Si", 0.1667, 1.0, 0.1152], ["Si", 0.3333, 0.3333, 0.1152], ["Si", 0.5, 0.6667, 0.1152], ["Si", 0.5, 0.1667, 0.1152], ["Si", 0.6667, 0.5, 0.1152], ["Si", 0.8333, 0.8333, 0.1152], ["Si", 0.6667, 1.0, 0.1152], ["Si", 0.8333, 0.3333, 0.1152], ["Si", 0.0, 0.6667, 0.1152], ["Si", 0.0, 0.1667, 0.1152], ["C", 0.1667, 0.6667, 0.1296], ["C", 0.3333, 0.0, 0.1296], ["C", 0.1667, 0.1667, 0.1296], ["C", 0.3333, 0.5, 0.1296], ["C", 0.5, 0.8333, 0.1296], ["C", 0.5, 0.3333, 0.1296], ["C", 0.6667, 0.6667, 0.1296], ["C", 0.8333, 0.0, 0.1296], ["C", 0.6667, 0.1667, 0.1296], ["C", 0.8333, 0.5, 0.1296], ["C", 0.0, 0.8333, 0.1296], ["C", 0.0, 0.3333, 0.1296], ["Si", 0.1667, 0.6667, 0.1727], ["Si", 0.3333, 0.0, 0.1727], ["Si", 0.1667, 0.1667, 0.1727], ["Si", 0.3333, 0.5, 0.1727], ["Si", 0.5, 0.8333, 0.1727], ["Si", 0.5, 0.3333, 0.1727], ["Si", 0.6667, 0.6667, 0.1727], ["Si", 0.8333, 0.0, 0.1727], ["Si", 0.6667, 0.1667, 0.1727], ["Si", 0.8333, 0.5, 0.1727], ["Si", 0.0, 0.8333, 0.1727], ["Si", 0.0, 0.3333, 0.1727], ["C", 1.0, 0.5, 0.187], ["C", 0.1667, 0.8333, 0.187], ["C", 0.0, 0.0, 0.187], ["C", 0.1667, 0.3333, 0.187], ["C", 0.3333, 0.6667, 0.187], ["C", 0.3333, 0.1667, 0.187], ["C", 0.5, 0.5, 0.187], ["C", 0.6667, 0.8333, 0.187], ["C", 0.5, 1.0, 0.187], ["C", 0.6667, 0.3333, 0.187], ["C", 0.8333, 0.6667, 0.187], ["C", 0.8333, 0.1667, 0.187], ["Si", 1.0, 0.5, 0.2303], ["Si", 0.1667, 0.8333, 0.2303], ["Si", 0.0, 0.0, 0.2303], ["Si", 0.1667, 0.3333, 0.2303], ["Si", 0.3333, 0.6667, 0.2303], ["Si", 0.3333, 0.1667, 0.2303], ["Si", 0.5, 0.5, 0.2303], ["Si", 0.6667, 0.8333, 0.2303], ["Si", 0.5, 1.0, 0.2303], ["Si", 0.6667, 0.3333, 0.2303], ["Si", 0.8333, 0.6667, 0.2303], ["Si", 0.8333, 0.1667, 0.2303], ["C", 0.1667, 0.6667, 0.2447], ["C", 0.3333, 0.0, 0.2447], ["C", 0.1667, 0.1667, 0.2447], ["C", 0.3333, 0.5, 0.2447], ["C", 0.5, 0.8333, 0.2447], ["C", 0.5, 0.3333, 0.2447], ["C", 0.6667, 0.6667, 0.2447], ["C", 0.8333, 0.0, 0.2447], ["C", 0.6667, 0.1667, 0.2447], ["C", 0.8333, 0.5, 0.2447], ["C", 0.0, 0.8333, 0.2447], ["C", 0.0, 0.3333, 0.2447], ["H", 0.1667, 0.6667, 0.2692], ["H", 0.3333, 0.0, 0.2692], ["H", 0.1667, 0.1667, 0.2692], ["H", 0.3333, 0.5, 0.2692], ["H", 0.5, 0.8333, 0.2692], ["H", 0.5, 0.3333, 0.2692], ["H", 0.6667, 0.6667, 0.2692], ["H", 0.8333, 0.0, 0.2692], ["H", 0.6667, 0.1667, 0.2692], ["H", 0.8333, 0.5, 0.2692], ["H", 0.0, 0.8333, 0.2692], ["H", 0.0, 0.3333, 0.2692], ["O", 0.511, 0.0167, 0.6643], ["Hf", 0.0376, 0.0521, 0.8711], ["O", 0.1963, 0.5773, 0.7151], ["Hf", 0.3236, 0.5038, 0.6874], ["O", 0.7357, 0.6839, 0.7171], ["Hf", 0.1709, 0.9718, 0.6979], ["N", 0.8488, 0.388, 0.8978], ["O", 0.8758, 0.4543, 0.7768], ["N", 0.3415, 0.3526, 0.9127], ["O", 0.6143, 0.4752, 0.8917], ["O", 0.9441, 0.2403, 0.7335], ["O", 0.8169, 0.9544, 0.7134], ["Hf", 0.68, 0.7932, 0.7518], ["O", 0.381, 0.5066, 0.8289], ["N", 0.1495, 0.8127, 0.667], ["N", 0.5392, 0.1914, 0.9098], ["Hf", 0.7204, 0.402, 0.8641], ["Hf", 0.0057, 0.1661, 0.6957], ["N", 0.8387, 0.8562, 0.902], ["N", 0.1326, 0.1235, 0.724], ["O", 0.3201, 0.666, 0.9634], ["Hf", 0.0171, 0.1164, 0.7667], ["N", 0.3617, 0.0475, 0.718], ["O", 0.0385, 0.7281, 0.7912], ["O", 0.1693, 0.5153, 0.7879], ["Hf", 0.553, 0.5332, 0.802], ["O", 0.0042, 0.1565, 0.9078], ["O", 0.5262, 0.3552, 0.7788], ["Hf", 0.2112, 0.8743, 0.8695], ["O", 0.7004, 0.0535, 0.9074], ["O", 0.4783, 0.6302, 0.8911], ["N", 0.0621, 0.7948, 0.7292], ["O", 0.6443, 0.3214, 0.664], ["O", 0.0465, 0.4169, 0.8443], ["Hf", 0.3077, 0.6186, 0.7558], ["O", 0.0633, 0.7071, 0.9045], ["O", 0.3428, 0.175, 0.9612], ["O", 0.1859, 0.3478, 0.9624], ["Hf", 0.6729, 0.4887, 0.6938], ["N", 0.3396, 0.0616, 0.7778], ["Al", 0.8083, 0.8177, 0.6848], ["Hf", 0.8158, 0.9876, 0.934], ["O", 0.8204, 0.6692, 0.6638], ["O", 0.6693, 0.8462, 0.9625], ["N", 0.8698, 0.5707, 0.84], ["O", 0.9882, 0.4903, 0.6628], ["Hf", 0.8849, 0.634, 0.7534], ["O", 0.3829, 0.0331, 0.8456], ["Hf", 0.1647, 0.1807, 0.9346], ["Hf", 0.7366, 0.2409, 0.93], ["Hf", 0.0208, 0.5505, 0.814], ["O", 0.5307, 0.8478, 0.7291], ["O", 0.4989, 0.6658, 0.7768], ["Hf", 0.8923, 0.7792, 0.8192], ["O", 0.863, 0.9582, 0.8394], ["O", 0.3715, 0.8943, 0.8992], ["N", 0.1762, 0.832, 0.9588], ["Al", 0.1616, 0.8877, 0.7696], ["O", 0.2956, 0.8009, 0.7628], ["N", 0.2178, 0.2662, 0.7797], ["N", 0.9977, 0.9979, 0.9594], ["N", 0.1586, 0.3232, 0.6679], ["Hf", 0.3569, 0.0112, 0.9337], ["O", 0.0074, 0.5115, 0.963], ["O", 0.5062, 0.018, 0.9629], ["O", 0.499, 0.4991, 0.6648], ["O", 0.639, 0.146, 0.7161], ["Hf", 0.05, 0.5271, 0.8824], ["O", 0.8334, 0.1677, 0.9623], ["Hf", 0.4989, 0.1855, 0.8112], ["O", 0.1655, 0.6924, 0.848], ["O", 0.985, 0.9794, 0.6665], ["Hf", 0.7996, 0.2977, 0.7444], ["Hf", 0.664, 0.7901, 0.8703], ["O", 0.3754, 0.4905, 0.7296], ["Hf", 0.9842, 0.8172, 0.9307], ["N", 0.1719, 0.01, 0.9057], ["Al", 0.1563, 0.6543, 0.9444], ["Hf", 0.5548, 0.046, 0.8732], ["Hf", 0.748, 0.0645, 0.8169], ["Hf", 0.1691, 0.3464, 0.8181], ["O", 0.9559, 0.2067, 0.8026], ["N", 0.7514, 0.6773, 0.7795], ["N", 0.6015, 0.9158, 0.8477], ["Hf", 0.6435, 0.9696, 0.6909], ["O", 0.3358, 0.6675, 0.6631], ["O", 0.0657, 0.9003, 0.8465], ["N", 0.8393, 0.4818, 0.7179], ["O", 0.7669, 0.9676, 0.7768], ["O", 0.5245, 0.36, 0.8373], ["O", 0.8275, 0.1424, 0.6658], ["Al", 0.496, 0.1681, 0.6886], ["Hf", 0.3703, 0.5436, 0.9321], ["O", 0.337, 0.1463, 0.6648], ["O", 0.6712, 0.3413, 0.9628], ["Hf", 0.4622, 0.9944, 0.7498], ["O", 0.5122, 0.3248, 0.7139], ["N", 0.6762, 0.2053, 0.8392], ["Hf", 0.5328, 0.3749, 0.9315], ["N", 0.6617, 0.8257, 0.6646], ["N", 0.2006, 0.2427, 0.8542], ["O", 0.849, 0.6784, 0.9617], ["O", 0.0227, 0.9424, 0.7819], ["Hf", 0.3464, 0.2318, 0.7491], ["O", 0.6366, 0.1407, 0.7785], ["Hf", 0.4065, 0.4128, 0.8679], ["O", 0.6779, 0.6696, 0.8374], ["O", 0.1892, 0.5521, 0.9147], ["N", 0.5077, 0.515, 0.9604], ["Hf", 0.0645, 0.6358, 0.6954]]}, "definitions": "The barrier for holes is the channel's valence edge less the insulator's, and that for electrons is the insulator's conduction edge less the channel's. By our own rule, the glass's valence edge passes over one filled level for every 20 anions, which in oxides usually puts it 0.2 to 0.7 eV under the highest, and with nitrogen can put it further. Its conduction edge passes over up to as many empty levels that are spread over fewer than ten atoms.", "run_times": ["r²SCAN and HSE06 on the channel's crystal (8 atoms): 8 s on 16 vCPUs (Intel Xeon).", "melt, quench and vibrations of the glass with PET-MAD, 6 runs (105 atoms): 884 to 3,028 s each on 4 vCPUs (AMD EPYC, Intel Xeon).", "r²SCAN relaxation of the glass in the DFT code, 6 runs (105 atoms): 165 to 512 s each on 16 vCPUs (AMD EPYC, Intel Xeon).", "levels of the glass in the DFT code, once with HSE06 and twice with dielectric-dependent PBE0, 6 runs (105 atoms): 536 to 952 s each on 16 vCPUs (AMD EPYC, Intel Xeon).", "melt and quench of the insulator on the channel with PET-MAD, 10 runs (278 atoms): 1,070 to 1,965 s each on 16 vCPUs (AMD EPYC, Intel Xeon).", "r²SCAN relaxation of the stack in the DFT code, 10 runs (374 atoms): 221 to 804 s each on 16 vCPUs (AMD EPYC, Intel Xeon)."]}